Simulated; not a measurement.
{"formula": "Na3PuBr6", "space_group": "R3", "property": "magnetic ground state among collinear orders", "method": {"name": "r²SCAN+rVV10", "program": "dft", "known_error": "On compounds of Ce, Yb and the actinides in our tests, it told rightly whether a magnet has a net moment or is an antiferromagnet in 29 of 41, and gave moments to 30 of 43 that have no magnetic order."}, "notes": ["The moments are spins alone, and a site's is that within a sphere whose radius is about 0.4 of its atom's shortest bond.", "The values with spin–orbit coupling rest on a further run, with no atom moved and the spins started along c. All the others leave it out. A small change in an actinide's spin doesn't show that the coupling matters little.", "A partly filled 5f shell has several states in r²SCAN, and a calculation can end in one that is up to 0.1 eV per atom above the lowest, with another gap and another ranking of the magnetic orders.", "The moments on plutonium are the spins alone, without the orbital moment, which opposes the spin and is usually as large or larger. The real moments on plutonium, and their order, may be quite different, or they may vanish. With five 5f electrons plutonium's real moment is about 1 μB at most, and with six it is zero, so a larger spin here doesn't mean a larger real moment.", "r²SCAN puts the filled 5f levels of plutonium too high and the empty ones too low, so the real gap may be much wider than r²SCAN's, as it was by 1.5 to 2 eV in our tests of three dioxides.", "With spin–orbit coupling a gap in r²SCAN+rVV10 is usually too narrow, so it needn't be nearer the real one than the gap without."], "caution": "Some of these results are doubtful; see the notes after them.", "values": {"magnetic_order": "ferromagnetic", "kind_of_order_is_decided_in_this_method": false, "net_moment_μB_per_formula_unit": 5.0, "magnetisation_T": 0.19, "site_moments_μB": {"Pu": 4.8}, "with_spin_orbit": {"sizes_of_spin_moments_μB": {"Pu": 4.63}, "net_spin_moment_μB_per_formula_unit": 4.86}, "without_it_on_the_same_k_points": {"sizes_of_spin_moments_μB": {"Pu": 4.8}, "net_spin_moment_μB_per_formula_unit": 5.0}, "list_of_orders_from_another_structure_or_filling": [{"order": "spins opposed in 2/3 of the Pu–Pu pairs at 7.26 Å and 1/3 at 7.94 Å", "energy_meV_per_magnetic_atom": -24}, {"order": "parallel spins", "energy_meV_per_magnetic_atom": 0}, {"order": "spins opposed in none of the Pu–Pu pairs at 7.26 Å and all at 7.94 Å", "energy_meV_per_magnetic_atom": 0.4}, {"order": "spins opposed in 2/3 of the Pu–Pu pairs at 7.26 Å and 2/3 at 7.94 Å", "energy_meV_per_magnetic_atom": 0.4}]}, "structure": {"cell": {"a": 7.309, "c": 19.954}, "sites": [["Na", "3a", 0, 0, 0], ["Na", "3a", 0, 0, 0.1939], ["Na", "3a", 0, 0, 0.4942], ["Pu", "3a", 0, 0, 0.6873], ["Br", "9b", 0.0271, 0.3465, 0.7629], ["Br", "9b", 0.0253, 0.6643, 0.2627]], "relaxed_in": "r²SCAN+rVV10", "starting_structure": "a calculated one from the Alexandria database"}, "ground_state": {"method": "r²SCAN+rVV10", "program": "dft", "energy_above_hull_meV_per_atom": 24}, "notes_on_the_results": {"notes": ["By their coarse meshes of k-points, the list's energies can be several meV off.", "The magnetic order is undecided, since the lowest states are too close to rank with confidence. One of them has opposed spins and no net moment, and the values are for another.", "This is the lowest state found from four collinear starts. The list's distances and energies, per Pu, are from rougher runs with fewer k-points, on the structure to which parallel spins first relaxed. With the two compared states relaxed and with the full k-points, the best other state lies within 0.1 meV per Pu of it.", "Parallel spins gain 38 meV per Pu by a distortion that changes the crystal's symmetry, to which an opposed order led, and the comparison allows for that. Much of that gain may come from another filling of the f orbitals, and not from the atoms' moves.", "A distortion to a lower symmetry shifts atoms by up to 0.02 Å, which is averaged out in the structure that is given. Before that averaging, Pu has 6 Br (2 at 2.86, 3 at 2.88 and 1 at 2.90 Å).", "The list is from before parallel spins gained 38 meV per Pu, so its differences hold much of that gain, and aren't couplings of the spins."]}}